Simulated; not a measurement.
{"formula": "Sr2NiPdP2", "space_group": "P-6m2", "property": "band gap", "method": {"name": "HSE06, without phonons or spin–orbit coupling", "program": "dft", "known_error": "In our tests HSE06 closed several narrow gaps, of up to 0.3 eV, and an optical one of 0.75 eV. A zero can also be false where the real crystal has a lower symmetry."}, "caution": "The crystal's structure or ground state is in some doubt; see the notes after the results.", "values": {"band_gap_eV": 0.0}, "structure": {"cell": {"a": 4.036, "c": 8.947}, "sites": [["Sr", "2g", 0, 0, 0.2444], ["Ni", "1c", "1/3", "2/3", 0], ["Pd", "1f", "2/3", "1/3", 0.5], ["P", "1d", "1/3", "2/3", 0.5], ["P", "1e", "2/3", "1/3", 0]], "relaxed_in": "r²SCAN", "starting_structure": "a calculated one from the Open Quantum Materials Database"}, "ground_state": {"method": "r²SCAN", "program": "dft", "energy_above_hull_meV_per_atom": 49, "band_gap_eV": 0.0, "magnetic_order": "ferromagnetic", "kind_of_order_is_decided_in_this_method": false}, "notes_on_the_results": {"notes": ["Neither spin has a gap at the Fermi level in HSE06.", "The remaining notes are on the crystal's structure and ground state.", "The magnetic order is undecided, since the lowest states are too close to rank with confidence. DFT often gives a metal weak moments that the real one lacks, so this one's may not be real."]}, "run_times": {"this_property": ["HSE06 single point with band energies (6 atoms, 147 k-points, bands at 11 k-points, spin-polarised): 42 s on 16 vCPUs (AMD EPYC)."]}}